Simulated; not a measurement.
{"formula": "Y2Si3", "space_group": "Imm2", "property": "Bader charges", "method": {"name": "r²SCAN, with Bader's analysis of the density", "program": "our DFT code", "known_error": "In our tests on over 100 crystals, our DFT code's and VASP's mean charges of an element differed by 0.01 e in the median, and by about 0.3 e at most, in perchlorates, where our DFT code's match a calculation with all the electrons."}, "notes": ["Sites are numbered by element in the order of the structure's list, and are given only where an element's atoms differ by 0.05 e or more.", "A Bader charge is not an oxidation state: in a salt it's usually smaller, and in an alloy it also counts how the atoms share the space.", "Our own script averages the atoms' charges, and gives any maximum of the density on a bond between two like atoms of a non-metal or metalloid to those atoms.", "Electrons between the atoms, as in an electride, count as an atom's unless the density has a maximum there."], "caution": "The crystal's structure or ground state is in some doubt; see the notes after the results.", "values": {"mean_charges_e": {"Y": 1.62, "Si": -1.08}, "charges_of_unlike_sites_e": {"Si1": -1.05, "Si2": -1.17, "Si3": -1.01}, "mean_basin_volumes_Å3": {"Y": 16.4, "Si": 24.9}}, "structure": {"cell": {"a": 3.86, "b": 4.04, "c": 13.783}, "sites": [["Y", "2a", 0, 0, 0], ["Y", "2b", 0, 0.5, 0.2545], ["Si", "2a", 0, 0, 0.4256], ["Si", "2a", 0, 0, 0.5935], ["Si", "2b", 0, 0.5, 0.8264]], "relaxed_in": "r²SCAN", "starting_structure": "a calculated one from the Alexandria database"}, "ground_state": {"method": "r²SCAN", "program": "our DFT code", "energy_above_hull_meV_per_atom": 88, "magnetic_order": "none"}, "notes_on_the_results": {"notes": ["The remaining notes are on the crystal's structure and ground state.", "Another structure of this formula, one built by analogy with a form of Tb₂Si₃, in space group Cmcm, lies 44 meV per atom below the crystal."]}, "run_times": {"this_property": ["Our DFT code, r²SCAN single point with Bader charges (5 atoms, 972 k-points): 20 s on 4 vCPUs (AMD EPYC)."]}}